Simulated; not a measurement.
{"formula": "BaNi2Sn", "space_group": "R-3m", "property": "optical response and colour of a metal", "method": {"name": "r²SCAN", "program": "dft", "known_error": "In our tests on 21 metals, its reflectance near 633 nm missed the measured one by 4 percentage points in the median, but by 19 to 28 in copper, TiN and AuAl₂, and in an earlier test by 38 in VN."}, "notes": ["The spectrum is that of independent particles, without local fields or spin–orbit coupling. The free electrons' damping isn't calculated, but taken as 0.1 eV. The transitions between bands are smeared by 0.1 eV, and their lifetimes, which would smooth peaks and dips, are left out.", "A reflectance is a flat surface's at normal incidence, and the colour is that of its mirror reflection in daylight. They and ε are means over polarisations. The film is free-standing and has that mean ε, and the sunlight is AM1.5G. The sphere is far smaller than the wavelength, and a value for a range is a mean over photon energy.", "The lowest plasmon is taken as the first energy at which ε₁ rises through zero with an ε₂ under 2, or under 5 if that zero is sharp. The strongest peak of energy loss can lie far higher. Over 8 eV ε₁ often grazes zero, so the plasmon can be many eV wide, and another zero could have counted. Its energy hasn't been tested against measurement."], "structure": {"cell": {"a": 4.387, "c": 16.726}, "sites": [["Ba", "3a", 0, 0, 0], ["Ni", "6c", 0, 0, 0.1847], ["Sn", "3b", 0, 0, 0.5]], "relaxed_in": "r²SCAN", "starting_structure": "a calculated one from the Alexandria database"}, "values": {"unscreened_plasma_energy_of_free_electrons_eV": 4.67, "least_unscreened_plasma_energy_over_polarisations_eV": 1.42, "polarisation_of_plasmon_and_onset": "across c", "lowest_plasmon_eV": 10.78, "interband_onset_eV": null, "reflectance_percent": {"450 nm": 44, "550 nm": 50, "633 nm": 48, "650 nm": 47}, "permittivity_at_633_nm": {"ε1": 0.31, "ε2": 14}, "interband_ε2": {"0.5 eV": 4.6, "0.75 eV": 8.4, "1 eV": 13, "1.25 eV": 13, "1.5 eV": 12, "2 eV": 14, "3 eV": 6.4, "5 eV": 4.7}, "colour_CIELAB": {"L*": 75, "a*": -2, "b*": 5, "C*": 6}, "sunlight_absorbed_by_an_opaque_piece_percent": 47, "daylight_through_a_10_nm_film_percent": 36, "width_of_hyperbolic_range_eV": 0.64, "absorption_of_a_small_sphere_in_water_um2_per_um3": {"400 to 700 nm": 28, "700 to 1350 nm": 8.4}, "mean_interband_ε2_from_800_to_2500_nm": 11}, "ground_state": {"method": "r²SCAN", "program": "dft", "energy_above_hull_meV_per_atom": 122, "magnetic_order": "none"}, "notes_on_the_results": {"notes": ["The free electrons' plasma energy is 4.67 eV (5.6 across c and 1.4 along c). The plasmon is given for light polarised across c, where the crystal conducts best. That polarisation's ε₁ first rises through zero at 3.34 eV, but with an ε₂ of 4.0 that is too damped to count as a plasmon. With such a loss a zero counts only if its width is under a fifth of its energy, and this one's width is 0.90 eV. The lowest zero that is sharp, or has little loss, is the plasmon at 10.78 eV. By axis, the lowest plasmons are: none under 8 eV (a zero at 3.34 eV is too damped) across c and 7.91 eV (a zero at 0.31 eV is too damped) along c.", "Up to 8 eV, the mean ε₂ of the transitions between bands has local peaks of 13 at 1.1 eV, 14 at 2.0 eV, 6.9 at 4.1 eV and 7.1 at 6.6 eV. For light polarised across c, the ε₂ of the transitions between bands is already over 1 at 0.3 eV, the lowest energy that is looked at, so no onset is given. A clear window, in which it stays under 1 just above the plasmon, is looked for only where the plasmon lies under 5 eV.", "At 633 nm, by axis, ε is −0.93 + 13i across c and 2.8 + 17i along c.", "Between 0.5 and 5 eV, a small sphere of it in water absorbs with its most prominent peak at 3.24 eV, where its cross-section for each volume is 50 μm² per μm³ and ε is −0.89 + 4.3i for the polarisation that absorbs most. By 5 eV that cross-section has risen further, to 63. The sphere's plasmon needs ε₁ near −3.5 and a small ε₂.", "From 0.37 eV to 1.01 eV the crystal is hyperbolic: ε₁ is negative for one polarisation and positive for another, and in both larger in size than ε₂. The loss matters least at 0.53 eV, where ε is −92 + 27i across c and 14 + 4.2i along c. Its lower end is set by the positive ε₁, and just beyond it ε is 5.4 + 5.4i along c. Its upper end is set by the positive ε₁, and just beyond it ε is 18 + 18i along c."]}, "run_times": {"this_property": ["r²SCAN single point with independent-particle optics (4 atoms, 700 k-points, 175-point k-mesh for the optics, 73 bands, k·p interpolation between the k-points): 42 s on 4 vCPUs (AMD EPYC)."]}}